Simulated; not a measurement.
{"formula": "Mg2NbMoO6", "space_group": "R3", "property": "refractive index and optical absorption", "method": {"name": "r²SCAN+U by independent particles, moved to HSE06's gap, without excitons, local fields, phonons or spin–orbit coupling", "program": "our DFT code", "known_error": "We have no test on magnets, and in our tests on 54 other crystals with direct gaps over 1.2 eV, it missed the refractive index measured below the gap by 3% on average."}, "notes": ["In a magnet one shift for all transitions is crude, and those within an ion's own shell, which colour many such crystals, are missing.", "The onsets share the error of HSE06's gap. In our one test on a magnet of a 4d or 5d metal HSE06's gap was about 2 eV wider than the measured one, and in 44 magnetic insulators of 3d metals it missed by 0.7 eV on average.", "The remaining notes are on the crystal's structure and ground state.", "In r²SCAN+U, our DFT code puts Mo₂O₃, of which our lists have no measured sample, 0.2 eV per Mo below a mixture of Mo and MoO₂, with the metal at its fitted energy. VASP, whose U acts on other orbitals, puts it 0.1 eV above. So the energy of a reaction in which trivalent Mo changes its valence is unsure by a few tenths of an eV per Mo, which can bear on the energy above the hull.", "The gap in r²SCAN+U may be too narrow, but a U on Mo or W can also open a gap in a crystal that is really a metal.", "r²SCAN+U can choose the wrong magnetic order, or give one to a crystal that really has none."], "caution": "Some of these results are doubtful; see the notes after them.", "values": {"refractive_index_at_long_wavelengths": 2.24, "electronic_permittivity": 5.03, "refractive_index_at_589_nm": 2.43, "refractive_index_at_589_nm_by_polarisation": {"across c": 2.43, "along c": 2.44}, "birefringence_at_long_wavelengths": 0.009, "birefringence_at_589_nm": 0.013, "abbe_number": null, "onset_of_direct_absorption_at_1_per_μm_eV": 2.56, "onset_above_band_gap_eV": 0.04, "onset_of_direct_absorption_at_10_per_μm_eV": 2.64, "direct_absorption_at_589_nm_per_μm": 0, "efficiency_of_an_ideal_solar_cell_0.5_μm_thick_by_direct_absorption_percent": 10.5}, "structure": {"cell": {"a": 5.221, "c": 14.099}, "sites": [["Mg", "3a", 0, 0, 0], ["Mg", "3a", 0, 0, 0.4951], ["Nb", "3a", 0, 0, 0.2046], ["Mo", "3a", 0, 0, 0.7033], ["O", "9b", 0.0283, 0.3408, 0.2715], ["O", "9b", 0.0401, 0.6699, 0.7758]], "relaxed_in": "r²SCAN+U (U = 2.7 eV on Mo)", "starting_structure": "a calculated one from the Alexandria database"}, "ground_state": {"method": "r²SCAN+U", "program": "our DFT code", "energy_above_hull_meV_per_atom": 30, "magnetic_order": "antiferromagnetic"}, "notes_on_the_results": {"notes": ["Every transition is moved up by 0.04 eV, which makes the least direct gap 2.56 eV, as in HSE06. The band gap in HSE06 is 2.52 eV, and without phonons nothing is absorbed between the two.", "The transition across r²SCAN+U's least direct gap is weak: its Kane energy 2|p|²/m is 0.11 eV, as a mean over polarisations. No transition at that point up to 3.0 eV higher has a mean Kane energy of 1 eV. But absorption is strong just above that gap, so the transition across the least direct gap doesn't describe the edge.", "Up to 10 eV, the mean ε₂, smoothed, has peaks of 3.9 at 3.0 eV, 5.5 at 5.4 eV, 4.8 at 7.4 eV and 4.9 at 8.0 eV.", "The mean index rises by 0.4614 from 656 to 486 nm, for an Abbe number of 3.1, which doesn't count, since the crystal absorbs at or near those wavelengths.", "Sunlight (AM1.5G) offers 5.9 mA/cm² above the band gap of 2.52 eV, of which a film 500 nm thick on a mirror, with no reflection at its front, absorbs 5.1. With only the radiative loss of a perfect absorber with that gap, a film's efficiency would be 10.5%.", "HSE06 can hold up moments and open a false gap in a compound of a 4d or 5d metal that is really a metal, as many ruthenates and molybdates are."]}, "run_times": {"this_property": ["Our DFT code, HSE06 single point with band energies (20 atoms, 32 k-points, bands at 4 k-points, spin-polarised): 73 s on 16 vCPUs (AMD EPYC).", "Our DFT code, PBEsol+U single point (20 atoms, 16 k-points, spin-polarised): 7 s on 4 vCPUs (AMD EPYC).", "Our DFT code, HSE06 single point (20 atoms, 32 k-points, spin-polarised): 80 s on 16 vCPUs (AMD EPYC).", "Our DFT code, r²SCAN+U single point with independent-particle optics, 2 runs (20 atoms, 196 k-points, spin-polarised): 35 s (1 k-point for the optics, 50 empty bands) and 12 min (72 empty bands) on 16 vCPUs (AMD EPYC).", "Together these used 4.1 vCPU-hours."]}}